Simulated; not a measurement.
{"formula": "La4RhPtAu2", "space_group": "P2/m", "property": "orbital make-up of the electronic states", "method": {"name": "r²SCAN, with Löwdin's projections of the states", "program": "our DFT code", "known_error": "In our tests on 61 crystals, our DFT code and VASP agreed within 0.05 eV on a centre and 1 point on a share nine times in ten, but another choice of orbitals often changes a share by 10 to 60% of itself, and typically moves a centre by 0.1 eV, or by 0.3 for an early metal's d and 0.7 for a metal's p."}, "notes": ["Our DFT code projects the states on free atoms' orbitals, made orthogonal by Löwdin's method, and our own script averages over energy, so counts and shares are approximate.", "A shell's centre is the mean energy of the middle 80% of its filled states, over all its element's atoms, and its marks are the means around their 10% and 90% points. Its count includes its share of the bonds, so a formally empty shell has one too.", "Energies are from the Fermi level, and states are counted down to −12 eV, or −17 for La 5d. A shell may have gaps between its marks, so its centre is a mean and needn't be a level. Weight in a distant band can pull a mark far out, and the centre too.", "Densities of states are of both spins, and are converged to about 5%, except beside narrow peaks and in dips. Those at the Fermi level are averaged over about 0.1 eV, so beside a steep edge they take in its tail.", "The rest of the states lies in shells that aren't named, such as most elements' outer s, or in no orbital, as between the atoms. Most metals' empty p shells aren't projected on, so their neighbours' counts and shares take in part of that weight.", "The d shell of La is wide enough to take in part of the neighbours' states, so its weight in the filled states and at the Fermi level can be too high.", "The f shell of La is empty in the free atom, so its count is mixed in from other states, and its weight in the filled states and at the Fermi level depends much on the projection.", "These states are calculated without spin–orbit coupling, which would split Au 5d and Pt 5d."], "values": {"filled_shells": {"La 5d": {"electrons_per_atom": 2.0, "centre_eV": -2.5, "lower_mark_eV": -5.0, "upper_mark_eV": -0.3}, "La 4f": {"electrons_per_atom": 0.2, "centre_eV": -2.34, "lower_mark_eV": -4.5, "upper_mark_eV": -0.3}, "Rh 4d": {"electrons_per_atom": 8.4, "centre_eV": -2.5, "lower_mark_eV": -2.9, "upper_mark_eV": -2.2}, "Pt 5d": {"electrons_per_atom": 8.9, "centre_eV": -3.71, "lower_mark_eV": -4.1, "upper_mark_eV": -3.2}, "Au 5d": {"electrons_per_atom": 9.6, "centre_eV": -5.08, "lower_mark_eV": -5.4, "upper_mark_eV": -4.7}}, "states_at_the_fermi_level_per_eV_per_atom": 0.54, "mean_states_per_eV_per_atom_in_ranges_from_the_fermi_level": {"−1.5 to 0 eV": 0.41, "−0.3 to 0 eV": 0.53, "0 to 0.3 eV": 0.64, "0 to 1.5 eV": 1.22}, "shares_at_the_fermi_level_percent": {"La 5d": 54, "La 4f": 7, "Rh 4d": 2, "Au 5d": 1, "Pt 5d": 1, "the rest": 34}, "states_at_the_fermi_level_per_eV_per_atom_of_its_element": {"La 5d": 0.59, "La 4f": 0.078, "Rh 4d": 0.084, "Pt 5d": 0.055, "Au 5d": 0.029}}, "structure": {"cell": {"a": 7.374, "b": 4.256, "c": 7.589, "beta": 108.93}, "sites": [["La", "2m", 0.2521, 0, 0.773], ["La", "2n", 0.2364, 0.5, 0.2251], ["Rh", "1a", 0, 0, 0], ["Pt", "1e", 0.5, 0.5, 0], ["Au", "1f", 0, 0.5, 0.5], ["Au", "1g", 0.5, 0, 0.5]], "relaxed_in": "r²SCAN", "starting_structure": "a calculated one from the Alexandria database"}, "ground_state": {"method": "r²SCAN", "program": "our DFT code", "energy_above_hull_meV_per_atom": 37, "magnetic_order": "none"}, "notes_on_the_results": {"notes": ["Within 1.5 eV of the Fermi level the density of states, per eV and atom and averaged over about 0.1 eV, is highest (1.99) at +0.90 eV. Within 1.5 eV of the Fermi level it is lowest (0.075) at the lower end of that range."]}, "run_times": {"this_property": ["Our DFT code, r²SCAN single point with density of states (8 atoms, 200 k-points, 1,440-point k-mesh for the density of states): 32 s on 16 vCPUs (AMD EPYC)."]}}